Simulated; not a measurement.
{"kind": "a ferroelectric domain wall in a random alloy", "material": "Hf₀.₈₇₅Ce₀.₁₂₅O₂", "phase": "the polar orthorhombic phase (Pca2₁), with its long axis a, its polar and spacer layers of oxygen stacked along b, and its polar axis c. Its non-polar parent is taken as the cubic fluorite", "condition": "on its own relaxed lattice", "wall": "180° wall on (010), with the tetragonal pattern reversed and the polar layers in register, which is locally Pbca", "domains": "B is A under the operation (a,b,−c) about a cation's site of the cubic fluorite. The tetragonal pattern is the oxygen columns' alternating shift along a.", "route": "As the wall moves, the threefold oxygens pass through the cations' plane, into the next tetrahedron along c. A layer that is half switched shears towards the monoclinic phase, and isn't counted as a form of this wall.", "method": "Plane-wave PAW DFT at 0 K, with no applied field and no zero-point energy, in the DFT code, whose builds are named with the runs below. The main method is r²SCAN+rVV10, on whose forces the structures were relaxed. The periodic cell has 168 sites and two walls, and is 36 Å long. It holds one random arrangement (number 1), with the guests spread evenly over the planes, and its lattice is the single domain's, relaxed in the host's shape. The wall's energy is the mean of four walls, from two cells in which the domains have changed places, so that the alloy's local preference for either domain cancels. One wall was then put at four places, 5.1 Å apart, which climbing elastic bands join. The learned potential PET-MAD proposed starts and steps. It relaxed 6 shaken copies of each single domain, 11 of each place of the wall and several starting paths for each band, and DFT tried the lowest. A copy of a single domain in which a row had reversed wasn't counted, though in a rich alloy one can be lower. The values in r²SCAN, PBEsol, LDA and HSE06 are single points on the main method's structures, stretched as each one's lattice of the pure host is, which tend to agree better than separate relaxations would. In a rich alloy the pure host's stretch leaves the other methods under stress. The DFT code's energies are on a shifted 2×2×1 k-mesh, at a cutoff of 540 eV (510 in HSE06). Its search for lower electronic states was on for each of those points, which were closed shells, without spin.", "numerical_checks": "One arrangement in a small cell is only a sample. Along one series of AlScN the wall's energy strayed from a smooth trend by up to about 20%. Barriers hold only for the cell that is named, since in AlN eight lone defects' effects on one changed by 100% of their mean size, on average, in a cell of twice the area.", "series": ["The 180° wall on (010), with the tetragonal pattern reversed and the polar layers in register, which is locally Pbca, moving so that the threefold oxygens pass through the cations' plane, into the next tetrahedron along c, in HfO₂ alloyed with Ce, in arrangement 1, changing the share of its Hf that is replaced", "The 180° wall on (010), with the tetragonal pattern reversed and the polar layers in register, which is locally Pbca, moving so that the threefold oxygens pass through the cations' plane, into the next tetrahedron along c, in HfO₂ with about 12% of its Hf replaced, in arrangement 1, changing the guests"], "lab_check": "No measured wall energy, barrier or binding energy was found for HfO₂ or ZrO₂, so these values are unchecked. Of the first twelve 180° walls calculated in Hf₀.₅Zr₀.₅O₂, the main method's lowest is the one that is locally Pbca, which is the one that has been imaged (PMC8814215). That is a weak test, since earlier calculations agree. A preprint's line scans find more La at two of HfO₂'s walls than in the domains (arXiv:2603.15041), and our mark, set beforehand, was that La paired with a vacancy binds by over 0.05 eV at more than half of the walls. It does so at four of the six that were calculated, one of them by only 0.07 eV, and the other two give no binding, since the vacancy hops. That too is weak, as it tests only a sign, and our rule for telling a hop was settled after those runs.", "wall_energy_mJ_per_m2": {"r²SCAN+rVV10": -42, "r²SCAN": -29, "PBEsol": -33, "LDA": -42, "HSE06": -17}, "mean_barrier_of_the_three_steps_in_both_directions_mJ_per_m2": {"r²SCAN+rVV10": 288, "r²SCAN": 295, "PBEsol": 280, "LDA": 297, "HSE06": 314}, "agreement": "The methods agree on the sign of the wall's energy, and span 60% of the largest value. The methods agree on the sign of the mean barrier to one step of the wall, and span 11% of the largest value.", "frame": "The wall lies in the xy plane, with the domain A above it and B below, and a step moves it upwards, so that B grows. From the non-polar parent, A's cations are shifted against its anions towards +x, and B's towards −x, and at a 90° wall both towards +z as well. A row is a line of atoms along x.", "steps": [{"band": 1, "cations_beside_the_oxygens_that_move": {"Hf": 7, "Ce": 1}, "barrier_upwards_and_downwards_eV": {"r²SCAN+rVV10": [0.946, 1.07], "r²SCAN": [0.984, 1.093], "PBEsol": [0.926, 1.041], "LDA": [0.961, 1.087], "HSE06": [1.062, 1.15]}}, {"band": 2, "cations_beside_the_oxygens_that_move": {"Hf": 7, "Ce": 1}, "barrier_upwards_and_downwards_eV": {"r²SCAN+rVV10": [0.943, 0.882], "r²SCAN": [0.966, 0.914], "PBEsol": [0.911, 0.859], "LDA": [0.949, 0.889], "HSE06": [1.028, 0.992]}}, {"band": 3, "cations_beside_the_oxygens_that_move": {"Hf": 7, "Ce": 1}, "barrier_upwards_and_downwards_eV": {"r²SCAN+rVV10": [0.996, 0.974], "r²SCAN": [1.018, 0.995], "PBEsol": [0.96, 0.937], "LDA": [1.003, 0.979], "HSE06": [1.076, 1.057]}}], "in_r²SCAN+rVV10": {"lattice_Å": {"a": 5.27, "b": 5.075, "c": 5.104}, "shift_between_the_domains_as_a_share_of_the_pure_host's": 1.064, "wall's_area_in_the_cell_Å2": 53.8, "pure_host's_wall_energy_mJ_per_m2": -39, "bonds_and_charges": {"about": "An ion's neighbours are the counter-ions within 1.27 times the mean of its three shortest bonds.", "in_a_single_domain": {"O": {"least_and_most_Bader_charge": [-1.38, -1.27]}, "Hf": {"ions_by_number_of_neighbours": {"7": 49}, "shortest_mean_longest_bond_Å": [1.998, 2.149, 2.307], "least_and_most_Bader_charge": [2.72, 2.74]}, "Ce": {"ions_by_number_of_neighbours": {"7": 7}, "shortest_mean_longest_bond_Å": [2.107, 2.283, 2.4], "least_and_most_Bader_charge": [2.41, 2.42]}}, "within_2.9_Å_of_the_walls": {"O": {"least_and_most_Bader_charge": [-1.38, -1.29]}, "Hf": {"ions_by_number_of_neighbours": {"7": 16}, "shortest_mean_longest_bond_Å": [1.991, 2.147, 2.297], "least_and_most_Bader_charge": [2.72, 2.73]}}}, "about_the_shift_between_the_domains": "It's the oxygens' travel on this route, which grows as the polar distortion weakens."}, "gap_on_the_k-mesh,_which_misses_Γ,_in_a_single_domain_and_with_the_walls_eV": {"r²SCAN+rVV10": [2.34, 2.28], "HSE06": [3.89, 3.82]}, "structure_in_r²SCAN+rVV10": {"about": "The atoms within 2.9 Å of the plane where the domains were joined, in Å.", "cell": [[5.104, 5.27, 0.0], [-5.104, 5.27, 0.0], [-0.048, -0.009, 35.456]], "atoms": ["O -0.599 1.951 -2.122", "O -3.212 5.970 -1.975", "O -0.414 4.520 -2.859", "O 2.021 3.278 -2.885", "O -0.685 7.119 -2.209", "O -3.123 0.655 -2.100", "O -5.638 4.584 -2.890", "O -3.188 3.256 -2.809", "Hf 0.039 0.193 -1.153", "Hf 2.616 2.476 -1.116", "Hf 0.101 5.461 -1.137", "Hf -2.467 2.432 -1.146", "O 1.329 1.406 0.312", "O -1.203 6.535 0.215", "O 1.306 3.907 -0.201", "O 3.869 4.010 -0.265", "O 1.337 6.638 0.226", "O -1.222 1.246 0.246", "O -3.791 3.888 -0.209", "O -1.238 4.021 -0.231", "Hf -0.020 2.831 1.154", "Hf -2.544 5.082 1.131", "Hf 0.060 8.097 1.151", "Hf 2.574 5.093 1.145", "O 0.465 1.908 2.892", "O -1.836 5.880 2.852", "O 0.753 4.505 2.203", "O 3.324 3.344 2.016", "O 0.634 7.201 2.889", "O -4.401 4.580 2.159", "O -1.913 3.283 2.099"]}, "run_times": ["r²SCAN+rVV10 relaxation of the unit cell, with starts or steps proposed by the learned potential PET-MAD, and its Berry phases (12 atoms): 73 s on 8 vCPUs (AMD EPYC).", "r²SCAN+rVV10 relaxations and elastic bands of a clean wall in the DFT code, with starts or steps proposed by the learned potential PET-MAD (84 atoms): 2,595 s on 8 vCPUs (AMD EPYC).", "r²SCAN+rVV10 single points, with a search for lower electronic states (84 atoms): 558 s on 8 vCPUs (AMD EPYC).", "r²SCAN+rVV10 relaxations of the alloy's two single domains, in the DFT code, with starts or steps proposed by the learned potential PET-MAD (168 atoms): 806 s on 16 vCPUs (Intel Xeon Platinum 8488C).", "r²SCAN+rVV10 relaxations of the alloy with the wall at one place, in the DFT code, with starts or steps proposed by the learned potential PET-MAD, 5 runs (168 atoms): 194 to 582 s each on 16 vCPUs (Intel Xeon).", "r²SCAN+rVV10 elastic bands of one step of the wall, in the DFT code, with starts or steps proposed by the learned potential PET-MAD, 3 runs (168 atoms): 1,824 to 2,404 s each on 16 vCPUs (Intel Xeon).", "r²SCAN+rVV10 single points, with a search for lower electronic states (168 atoms): 1,717 s on 16 vCPUs (AMD EPYC).", "r²SCAN relaxation of the unit cell, with starts or steps proposed by the learned potential PET-MAD, and its Berry phases (12 atoms): 61 s on 8 vCPUs (AMD EPYC).", "r²SCAN single points, with a search for lower electronic states (168 atoms): 4,245 s on 16 vCPUs (Intel Xeon).", "PBEsol relaxation of the unit cell, with starts or steps proposed by the learned potential PET-MAD, and its Berry phases (12 atoms): 63 s on 8 vCPUs (AMD EPYC).", "PBEsol single points, with a search for lower electronic states (168 atoms): 1,599 s on 16 vCPUs (AMD EPYC).", "LDA relaxation of the unit cell, with starts or steps proposed by the learned potential PET-MAD, and its Berry phases (12 atoms): 55 s on 8 vCPUs (AMD EPYC).", "LDA single points, with a search for lower electronic states (168 atoms): 3,620 s on 16 vCPUs (Intel Xeon).", "HSE06 relaxation of the unit cell, with starts or steps proposed by the learned potential PET-MAD (12 atoms): 63 s on 8 vCPUs (AMD EPYC).", "HSE06 single points, with a search for lower electronic states (168 atoms): 17,876 s on 16 vCPUs (AMD EPYC)."]}